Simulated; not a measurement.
{"formula": "Ca2MnRh4P3", "space_group": "P-4m2", "property": "relaxed structure and formation energy", "method": {"name": "r²SCAN", "program": "dft", "known_error": "On magnetic metals in our tests, it missed measured formation enthalpies by 0.08 eV per atom and volumes by 2% on average. Its competing phases and elements may have used any of our builds. Put on one zero, their energies agreed within 0.13 meV per atom in nine of ten, but about one magnetic run in fifty ended in another state."}, "notes": ["A learned potential took the relaxation's first steps, and DFT finished it. No distortion of lower symmetry was looked for, except any that an order of spins or orbitals brings, so the crystal may be unstable against one.", "The hull is built from a list of measured and predicted phases of these elements, in the same method. Most of those were relaxed by a learned potential and then loosely by DFT, which in a few left the potential's cell as it was.", "In our tests the cohesive energies of 22 transition metals missed by 0.4 eV per atom on average, and a compound carries its elements' errors in proportion.", "The states at the Fermi level are averaged over about 0.1 eV.", "A label such as Rh1 counts that element's sites, in the structure's order.", "Our list of phases has no other structure of this formula, so none was compared.", "r²SCAN can give a metal moments that are too large, or that the real one lacks, and can choose the wrong order."], "values": {"formation_energy_eV_per_atom": -0.974, "energy_above_hull_meV_per_atom": 30, "cohesive_energy_eV_per_atom": 4.9, "band_gap_eV": 0.0, "states_at_fermi_level_per_eV_per_atom": 0.35, "unenhanced_sommerfeld_coefficient_mJ_per_K2_per_mol_of_atoms": 0.83, "density_g_per_cm3": 6.57, "volume_Å3_per_atom": 16.16, "magnetic_order": "antiferromagnetic", "kind_of_order_is_decided_in_this_method": true, "net_moment_μB_per_formula_unit": 0.0, "dimensions_of_bonding": 3, "is_polar": false, "nearest_neighbours_Å": {"Rh–P": 2.28, "Mn–Rh": 2.43, "Ca–Rh": 3.07}, "neighbours": {"Ca": "8 Rh (4 at 3.07 and 4 at 3.19 Å), 6 P (4 at 3.08 and 2 at 3.19 Å) and 2 Mn at 3.19 Å [CaP₆ trigonal prism; 1 more P at 3.79 Å]", "Mn": "4 Rh at 2.43 Å, 4 P at 2.86 Å and 4 Ca at 3.19 Å", "Rh1 and Rh2": "4 P at 2.41 Å, 4 Rh at 2.86 Å and 4 Ca at 3.19 Å [RhP₄ tetrahedron, angles 107 to 114°]", "Rh3": "3 P (1 at 2.28 and 2 at 2.43 Å), 2 Mn at 2.43 Å and 4 Ca at 3.07 Å", "P1": "4 Rh at 2.43 Å, 4 Mn at 2.86 Å and 4 Ca at 3.19 Å [distorted PRh₄Mn₄Ca₄ cuboctahedron]", "P2": "5 Rh (1 at 2.28 and 4 at 2.41 Å) and 4 Ca at 3.08 Å"}, "lowest_mixture_of_other_formulas": [{"formula": "Ca4Rh8P7", "space_group": "P2_1/m", "share_of_atoms": 0.475, "formation_energy_eV_per_atom": -1.111, "structure_is_by_analogy": true}, {"formula": "CaRhP", "space_group": "P2_13", "share_of_atoms": 0.246, "formation_energy_eV_per_atom": -1.158, "structure_is_from": "OQMD"}, {"formula": "Mn2Rh", "space_group": "Cmcm", "share_of_atoms": 0.15, "formation_energy_eV_per_atom": -0.39, "structure_is_from": "Alexandria"}, {"formula": "Ca5Rh19P12", "space_group": "P-62m", "share_of_atoms": 0.129, "formation_energy_eV_per_atom": -1.03, "structure_is_from": "the Materials Project"}], "energy_above_that_mixture_meV_per_atom": 30}, "structure": {"cell": {"a": 4.043, "c": 9.888}, "sites": [["Ca", "2g", 0, 0.5, 0.2501], ["Mn", "1a", 0, 0, 0], ["Rh", "1c", 0.5, 0.5, 0.5], ["Rh", "1d", 0, 0, 0.5], ["Rh", "2g", 0, 0.5, 0.8638], ["P", "1b", 0.5, 0.5, 0], ["P", "2g", 0, 0.5, 0.6335]], "relaxed_in": "r²SCAN", "before_relaxation": {"source": "a calculated one from the Alexandria database", "space_group": "P-4m2", "cell": {"a": 4.04, "c": 10.085}, "sites": [["Ca", "2g", 0, 0.5, 0.2496], ["Mn", "1a", 0, 0, 0], ["Rh", "1c", 0.5, 0.5, 0.5], ["Rh", "1d", 0, 0, 0.5], ["Rh", "2g", 0, 0.5, 0.8598], ["P", "1b", 0.5, 0.5, 0], ["P", "2g", 0, 0.5, 0.632]]}}, "notes_on_the_results": {"notes": ["Through its 6 P, Ca shares faces with 2 Ca, edges with 2 Ca, 2 Mn and 9 Rh, and corners with 8 Ca (Ca–P–Ca 127 to 136°), 4 Mn and 10 Rh. Through its 4 P, Mn shares edges with 4 Ca, 4 Mn and 4 Rh, and corners with 8 Ca, 4 Mn (Mn–P–Mn 180°) and 8 Rh. Through their 4 P, Rh1 and Rh2 each share edges with 4 Ca and 4 Rh, and corners with 8 Ca and 8 Rh (Rh–P–Rh 114 to 123°). Through its 3 P, Rh3 shares edges with 5 Ca and 2 Mn, and corners with 2 Ca, 4 Mn and 10 Rh (Rh–P–Rh 108 to 123°).", "The formation energy is relative to fcc Ca, antiferromagnetic δ-Mn (lower in r²SCAN than its usual form), fcc Rh and black P (measured enthalpies usually start from red P or else from white P, which lies higher)."]}, "run_times": {"relaxation_and_ground_state": ["The learned potential PET-OMat, first guess at the structure, which DFT may not use (10 atoms): 9 s on 4 vCPUs (AMD EPYC).", "r²SCAN single point, 5 runs (10 atoms, spin-polarised): from 14 s (64 k-points) to 29 s (324 k-points, light settings) on 4 vCPUs (AMD EPYC), summing to 1.8 min.", "r²SCAN single point, 8 runs (spin-polarised): from 15 s (20 atoms, 147 k-points, light settings) to 47 s (40 atoms, 81 k-points, light settings) on 16 vCPUs (AMD EPYC), summing to 3.3 min.", "r²SCAN relaxation, 2 runs (spin-polarised, 6 steps): 17 s (10 atoms, 256 k-points) and 31 s (20 atoms, 147 k-points) on 16 vCPUs (AMD EPYC).", "r²SCAN single point with band energies (20 atoms, 288 k-points, bands at 87 k-points, spin-polarised): 73 s on 16 vCPUs (AMD EPYC).", "Together these used 92 vCPU-minutes."]}}